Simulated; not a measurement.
{"formula": "Y10RhCd3", "space_group": "P6_3/mmc", "property": "electric field gradients and quadrupole couplings", "method": {"name": "r²SCAN", "program": "dft", "known_error": "In our tests on 74 crystals, 83 quadrupole couplings of various elements lay typically 10% from the measured ones, and within 25% four times in five, though small ones can be far off."}, "notes": ["The gradients are for atoms at rest. Vzz is the tensor's principal value of largest size. A site's number counts its element's sites in the structure's order."], "caution": "Some of these results are doubtful; see the notes after them.", "structure": {"cell": {"a": 9.722, "c": 9.745}, "sites": [["Y", "2a", 0, 0, 0], ["Y", "6h", 0.5429, 0.0858, 0.25], ["Y", "12k", 0.2094, 0.4188, 0.0618], ["Rh", "2c", "1/3", "2/3", 0.25], ["Cd", "6h", 0.8848, 0.7696, 0.25]], "relaxed_in": "r²SCAN", "starting_structure": "a calculated one from the Materials Cloud three-dimensional crystals database, as copied in the data set Massive Atomic Diversity"}, "values": {"sites": {"Y1": {"Vzz_1e21_V_per_m2": -4.78, "asymmetry": 0.0}, "Y2": {"Vzz_1e21_V_per_m2": -0.51, "asymmetry": 0.47}, "Y3": {"Vzz_1e21_V_per_m2": -5.88, "asymmetry": 0.2}, "Rh": {"Vzz_1e21_V_per_m2": 17.9, "asymmetry": 0.0}, "Cd": {"Vzz_1e21_V_per_m2": 5.61, "asymmetry": 0.71, "Vzz_axis": "at right angles to c"}}}, "ground_state": {"method": "r²SCAN", "program": "dft", "energy_above_hull_meV_per_atom": 0, "magnetic_order": "none"}, "notes_on_the_results": {"notes": ["At Y1, Y2, Y3 and Rh, a coarser mesh of k-points may change the gradient by up to a quarter, or by 0.04 × 10²¹ V/m² where it is small."]}, "run_times": {"this_property": ["r²SCAN single point with electric field gradients, 2 runs (28 atoms): 16 s (5×5×5 k-mesh) and 27 s (162 k-points) on 16 vCPUs (AMD EPYC)."]}}